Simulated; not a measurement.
{"formula": "LaVON2", "space_group": "P1", "property": "refractive index and optical absorption", "method": {"name": "r²SCAN by independent particles, moved to HSE06's gap, without excitons, local fields, phonons or spin–orbit coupling", "program": "dft", "known_error": "In our tests on 54 crystals with direct gaps over 1.2 eV, it missed the refractive index measured below the gap by 3% on average, while Abbe numbers were about a quarter too high, and absorption near the edge was often only half the measured."}, "notes": ["r²SCAN misplaces the f levels of La, so the transitions from or to them are unreliable.", "The onsets share the error of HSE06's gap. In our tests on 150 semiconductors to which it gave 1 to 4 eV, HSE06 missed the measured gap by 0.3 eV on average, and was up to about 1 eV too narrow in ionic ones.", "The remaining notes are on the crystal's structure and ground state.", "The gap in r²SCAN is typically 20 to 30% too narrow, by our tests."], "caution": "Some of these results are doubtful; see the notes after them.", "structure": {"cell": {"a": 5.512, "b": 5.473, "c": 9.608, "alpha": 74.09, "beta": 74.76, "gamma": 61.19}, "sites": [["La", "1a", 0, 0, 0], ["La", "1a", 0.2312, 0.2567, 0.2571], ["La", "1a", 0.4592, 0.5146, 0.5199], ["La", "1a", 0.7191, 0.7668, 0.7552], ["V", "1a", 0.0645, 0.1682, 0.6288], ["V", "1a", 0.3819, 0.3614, 0.8989], ["V", "1a", 0.6089, 0.6053, 0.147], ["V", "1a", 0.8407, 0.9005, 0.3903], ["O", "1a", 0.2598, 0.7498, 0.7289], ["O", "1a", 0.3005, 0.2148, 0.7249], ["O", "1a", 0.8347, 0.7189, 0.2123], ["O", "1a", 0.9948, 0.5006, 0.954], ["N", "1a", -0.0156, 0.4924, 0.5011], ["N", "1a", 0.306, 0.7283, 0.2637], ["N", "1a", 0.4571, 0.5292, 0.0028], ["N", "1a", 0.4993, 0.9915, 0.4647], ["N", "1a", 0.4844, 1.0218, 0.0003], ["N", "1a", 0.7856, 0.2355, 0.2286], ["N", "1a", 0.7611, 0.2556, 0.7613], ["N", "1a", 0.9554, 0.0111, 0.5071]], "relaxed_in": "r²SCAN", "starting_structure": "a calculated one from the Open Quantum Materials Database"}, "values": {"refractive_index_at_long_wavelengths": 3.09, "electronic_permittivity": 9.55, "refractive_index_at_589_nm": 3.61, "refractive_index_at_589_nm_by_polarisation": {"at 49° from c": 3.41, "at 30° from a": 3.54, "at 33° from b": 3.86}, "birefringence_at_long_wavelengths": 0.197, "birefringence_at_589_nm": 0.459, "abbe_number": null, "onset_of_direct_absorption_at_1_per_μm_eV": 1.89, "onset_above_band_gap_eV": 0.05, "onset_of_direct_absorption_at_10_per_μm_eV": 2.57, "direct_absorption_at_589_nm_per_μm": 6.3, "efficiency_of_an_ideal_solar_cell_0.5_μm_thick_by_direct_absorption_percent": 24.3}, "ground_state": {"method": "r²SCAN", "program": "dft", "energy_above_hull_meV_per_atom": 20, "magnetic_order": "none"}, "notes_on_the_results": {"notes": ["Every transition is moved up by 0.67 eV, which makes the least direct gap 1.88 eV, as in HSE06. The band gap in HSE06 is 1.84 eV, and without phonons nothing is absorbed between the two.", "The transition across r²SCAN's least direct gap, at Γ, is weak: its Kane energy 2|p|²/m is 0.35 eV, as a mean over polarisations. The first transition at that point whose mean Kane energy is 1 eV or more lies 2.29 eV higher.", "Some polarisation reaches 1 per μm at 1.88 eV, and at 2.27 eV all of them do, a spread of 0.39 eV. The first polarisation lies at 27° from b and the last at 45° from a, 83° apart.", "Up to 9 eV, the mean ε₂, smoothed by 0.1 eV, has a peak of 11 at 3.6 eV.", "Light of 589 nm lies above the direct gap, so the index there is the real part of a complex one, which we haven't tested and which can change fast with the wavelength. The mean index rises by 0.3222 from 656 to 486 nm, for an Abbe number of 8.1, which doesn't count, since the crystal absorbs at or near those wavelengths.", "Sunlight (AM1.5G) offers 18.4 mA/cm² above the band gap of 1.84 eV, of which a film 500 nm thick on a mirror, with no reflection at its front, absorbs 17.1. With only the radiative loss of a perfect absorber with that gap, a film's efficiency would be 24.3%."]}, "run_times": {"this_property": ["HSE06 single point with band energies (20 atoms, 75 k-points, bands at 7 k-points): 54 s on 16 vCPUs (AMD EPYC).", "r²SCAN single point with independent-particle optics (20 atoms, 75 k-points, 203 bands, k·p interpolation between the k-points): 59 s on 16 vCPUs (AMD EPYC).", "r²SCAN single point with independent-particle optics (20 atoms, 75 k-points, 1 k-point for the optics, 94 empty bands): 17 s on 16 vCPUs (AMD EPYC).", "Together these used 35 vCPU-minutes."]}}